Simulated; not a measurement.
{"material": "amorphous Si₀.₈Al₀.₂N₁.₂₇ on GaN", "family": "amorphous insulators on GaN and silicon carbide", "design": {"channel": "GaN", "host": "Si", "guest": "Al", "share": 0.2, "nitrogen": 1}, "what": "one cell of amorphous Si₀.₈Al₀.₂N₁.₂₇", "formula": "Al12N76Si48", "method": "Quenched from the melt with the learned potential PET-MAD, which also gave the vibrations, and relaxed with its cell in r²SCAN (our DFT code). The gap with vibrations is from one snapshot, so its difference from the gap at rest is noisy. A gap is at Γ. It passes over one filled level for every 20 anions, and up to as many empty ones that are spread over fewer than ten atoms. The optical permittivity is from r²SCAN in VASP.", "check_against_measurements": {"summary": "Barriers for holes were compared with 18 photoemission values from three groups, mostly of simple oxides on GaN. A change of insulator within one group's values was 0.63 eV off, against 1.03 eV for predicting no change, but among the metal oxides alone it was hardly better than predicting no change. Barriers for electrons failed the same check (1.6 eV off, no better than no change), and oxynitrides, the interface's own dipole and the other properties are unchecked.", "properties": {"barrier for holes": {"bar": "missed, with an error in a change of 0.63 eV, where 0.5 was allowed and predicting no change gives 1.03", "least_change_taken_as_resolved": "0.65 eV"}}, "failed": {"barrier for electrons": "an error in a change of 1.63 eV, against a bar of 0.50 and 1.60 for predicting no change"}}, "known_limit": "Against 12 measured cases on GaN and SiC, ten of this method's conduction edges were within about 0.8 eV, as often high as low. MgO's was about 3 eV too low, and that of an oxide of Al and Ti 1.5 eV too high. So a change in the barrier for electrons between insulators was no better than predicting none.", "caveats": ["By our own rule, a cell is partly crystallised if its cations' strongest Bragg peak is over half a perfect crystal's. Glassy ones have 0.15 to 0.4 of it, and some lie between.", "The hybrid's gaps of these glasses can miss those of real films by about 2 eV either way. Silica's is 9.9 eV against a measured 8.9 (Afanas'ev and Stesmans, 2000), and MgO's barriers on GaN are 2.3 eV for holes and 0.1 for electrons, against a measured 1.2 and 2.8 (Supardan and colleagues, 2019)."], "quench_ps": 13.8, "partly_crystallised": false, "density_g_cm3": 2.871, "optical_permittivity_zz": 3.976, "gap_ev": {"r2scan": 3.399, "hse06": 4.23, "dielectric_dependent_pbe0": 4.994, "dielectric_dependent_pbe0_with_vibrations": 4.727}, "cations": {"Al": {"anions_around": 3.833, "median_bond_angstrom": 1.88}, "Si": {"anions_around": 3.979, "median_bond_angstrom": 1.739}}, "largest_force_left_ev_angstrom": 0.047, "structure_from_learned_potential": {"lattice_angstrom": [[11.668, 0.0, 0.0], [0.0, 11.668, 0.0], [0.0, 0.0, 11.668]], "sites_fractional": [["Al", 0.6785, 0.5675, 0.9125], ["N", 0.1469, 0.2965, 0.3179], ["N", 0.7768, 0.6888, 0.3724], ["Si", 0.0288, 0.3403, 0.0287], ["N", 0.1972, 0.3891, 0.7611], ["N", 0.1908, 0.8069, 0.7758], ["N", 0.3618, 0.4099, 0.932], ["N", 0.479, 0.4373, 0.4505], ["Al", 0.6111, 0.324, 0.3984], ["Si", 0.579, 0.9073, 0.135], ["N", 0.5146, 0.2933, 0.2797], ["N", 0.7157, 0.8998, 0.0657], ["N", 0.8576, 0.1065, 0.7506], ["N", 0.7192, 0.4485, 0.414], ["Si", 0.5478, 0.7388, 0.8001], ["N", 0.029, 0.0713, 0.3172], ["N", 0.0582, 0.0033, 0.8706], ["Al", 0.0682, 0.3677, 0.4456], ["Si", 0.6627, 0.3217, 0.969], ["N", 0.4391, 0.8183, 0.4562], ["N", 0.5777, 0.2172, 0.0271], ["N", 0.2412, 0.192, 0.8845], ["Si", 0.0819, 0.7682, 0.3713], ["Al", 0.1146, 0.6665, 0.7767], ["Si", 0.1968, 0.5822, 0.5337], ["Al", 0.489, 0.2255, 0.1496], ["Si", 0.0199, 0.1235, 0.1772], ["Al", 0.9231, 0.968, 0.7823], ["N", 0.817, 0.9112, 0.2754], ["Si", 0.748, 0.5668, 0.3093], ["Si", 0.45, 0.7186, 0.5675], ["N", 0.588, 0.5834, 0.2863], ["Si", 0.3113, 0.7562, 0.4095], ["N", 0.8213, 0.85, 0.8436], ["Si", 0.747, 0.009, 0.5778], ["N", 0.3218, 0.6605, 0.5312], ["Si", 0.4653, 0.5011, 0.9824], ["N", 0.6487, 0.4618, 0.6627], ["N", 0.0271, 0.9337, 0.6662], ["Al", 0.0901, 0.1607, 0.8373], ["Si", 0.4522, 0.7154, 0.0141], ["N", 0.6876, 0.274, 0.825], ["Si", 0.571, 0.5451, 0.4266], ["Si", 0.4004, 0.3596, 0.3494], ["Si", 0.3153, 0.7433, 0.8049], ["Si", 0.5647, 0.121, 0.5533], ["Si", 0.9426, 0.9179, 0.5546], ["N", 0.8847, 0.0679, 0.5227], ["N", 0.3662, 0.8091, 0.9333], ["N", 0.8212, 0.3104, 0.6256], ["N", 0.1953, 0.8674, 0.3775], ["Si", 0.7041, 0.9135, 0.9171], ["Si", 0.2815, 0.2943, 0.9829], ["N", 0.932, 0.2758, 0.431], ["N", 0.6837, 0.0571, 0.9009], ["N", 0.4436, 0.0667, 0.8503], ["N", 0.5802, 0.2592, 0.5353], ["Si", 0.057, 0.3519, 0.7659], ["N", 0.2028, 0.4264, 0.5252], ["N", 0.6579, 0.0141, 0.4603], ["N", 0.8368, 0.6411, 0.6346], ["Si", 0.3079, 0.4735, 0.8055], ["Si", 0.1864, 0.3898, 0.2099], ["N", 0.3467, 0.2059, 0.089], ["N", 0.3334, 0.2183, 0.6533], ["N", 0.1263, 0.5235, 0.2123], ["N", 0.9699, 0.8304, 0.4464], ["Si", 0.1473, 0.9363, 0.7457], ["N", 0.9909, 0.7334, 0.2611], ["Si", 0.3079, 0.093, 0.5768], ["Si", 0.2757, 0.3591, 0.6398], ["Si", 0.0225, 0.9813, 0.0133], ["N", 0.2554, 0.0273, 0.7052], ["Si", 0.6871, 0.5978, 0.6348], ["Si", 0.9141, 0.1914, 0.643], ["N", 0.5759, 0.8604, 0.8724], ["N", 0.9796, 0.2603, 0.1459], ["N", 0.0187, 0.2865, 0.8952], ["Al", 0.5161, 0.3912, 0.6079], ["N", 0.9639, 0.4744, 0.013], ["N", 0.2636, 0.6093, 0.8258], ["N", 0.1289, 0.0568, 0.0937], ["N", 0.0489, 0.2269, 0.6836], ["N", 0.5771, 0.6387, 0.5396], ["N", 0.5204, 0.6362, 0.9048], ["N", 0.4394, 0.0546, 0.5184], ["N", 0.9091, 0.0589, 0.0943], ["Si", 0.9243, 0.5264, 0.8692], ["N", 0.9796, 0.6627, 0.8598], ["Si", 0.9646, 0.5596, 0.619], ["Si", 0.2563, 0.1082, 0.1366], ["Si", 0.1688, 0.015, 0.3642], ["Si", 0.8722, 0.785, 0.3384], ["N", 0.848, 0.5164, 0.2161], ["Si", 0.2565, 0.2126, 0.3689], ["N", 0.6715, 0.6982, 0.7428], ["N", 0.7874, 0.1436, 0.2937], ["N", 0.4961, 0.9901, 0.0426], ["N", 0.4195, 0.5907, 0.0888], ["Al", 0.9876, 0.5884, 0.2066], ["Si", 0.45, 0.929, 0.915], ["N", 0.9559, 0.478, 0.4984], ["Al", 0.5087, 0.9499, 0.415], ["N", 0.9534, 0.8566, 0.0497], ["N", 0.9817, 0.4714, 0.7423], ["N", 0.7689, 0.3448, 0.067], ["Al", 0.8267, 0.2236, 0.1496], ["N", 0.1729, 0.3434, 0.0689], ["N", 0.8094, 0.883, 0.6169], ["N", 0.5806, 0.9749, 0.2644], ["Al", 0.8907, 0.7392, 0.9602], ["Si", 0.2439, 0.5773, 0.2839], ["N", 0.2707, 0.0855, 0.276], ["N", 0.3913, 0.4408, 0.6872], ["Si", 0.5517, 0.098, 0.9547], ["N", 0.5167, 0.7748, 0.1325], ["N", 0.7883, 0.4795, 0.8378], ["Si", 0.8281, 0.487, 0.0745], ["N", 0.7884, 0.6212, 0.0118], ["N", 0.3504, 0.68, 0.2856], ["Si", 0.9103, 0.14, 0.3874], ["Si", 0.7127, 0.0132, 0.318], ["Si", 0.798, 0.767, 0.7114], ["Si", 0.7191, 0.1361, 0.7847], ["Si", 0.4785, 0.6524, 0.213], ["N", 0.0915, 0.6322, 0.6223], ["Si", 0.8465, 0.9251, 0.1299], ["N", 0.4355, 0.755, 0.7111], ["Si", 0.3266, 0.1339, 0.7845], ["N", 0.1662, 0.6462, 0.3978], ["N", 0.3153, 0.4462, 0.2667], ["N", 0.5946, 0.4472, 0.9746], ["N", 0.2059, 0.1114, 0.4734], ["Si", 0.7451, 0.3806, 0.7377], ["N", 0.6526, 0.0778, 0.6648], ["Si", 0.8466, 0.3813, 0.4922]]}, "structure_after_r2scan": {"lattice_angstrom": [[11.66, 0.099, 0.092], [0.099, 11.57, 0.124], [0.092, 0.124, 11.735]], "sites_fractional": [["Al", 0.6717, 0.5801, 0.8928], ["N", 0.1484, 0.2978, 0.3179], ["N", 0.7777, 0.6879, 0.3796], ["Si", 0.034, 0.3362, 0.0321], ["N", 0.1879, 0.4002, 0.7594], ["N", 0.1914, 0.8074, 0.7731], ["N", 0.3663, 0.4087, 0.9306], ["N", 0.4769, 0.4391, 0.4507], ["Al", 0.6101, 0.3262, 0.3988], ["Si", 0.5779, 0.9072, 0.1373], ["N", 0.5167, 0.2934, 0.2817], ["N", 0.7161, 0.8938, 0.0671], ["N", 0.8557, 0.1034, 0.7508], ["N", 0.7185, 0.4489, 0.4137], ["Si", 0.5442, 0.7439, 0.7979], ["N", 0.0286, 0.0699, 0.3203], ["N", 0.0581, 0.0021, 0.8725], ["Al", 0.0697, 0.3696, 0.442], ["Si", 0.6647, 0.3189, 0.9658], ["N", 0.4378, 0.8198, 0.4524], ["N", 0.5748, 0.221, 0.0272], ["N", 0.2431, 0.1946, 0.886], ["Si", 0.0805, 0.7683, 0.373], ["Al", 0.1212, 0.666, 0.7746], ["Si", 0.1963, 0.5806, 0.5334], ["Al", 0.4893, 0.2234, 0.1546], ["Si", 0.0217, 0.1193, 0.1801], ["Al", 0.9247, 0.968, 0.7862], ["N", 0.8149, 0.9109, 0.2756], ["Si", 0.7438, 0.5725, 0.3115], ["Si", 0.4453, 0.7217, 0.5668], ["N", 0.5877, 0.5883, 0.2896], ["Si", 0.3104, 0.7588, 0.4084], ["N", 0.8209, 0.8478, 0.843], ["Si", 0.7458, 0.0103, 0.5771], ["N", 0.3182, 0.6639, 0.5321], ["Si", 0.4703, 0.5017, 0.9756], ["N", 0.6491, 0.4614, 0.6695], ["N", 0.026, 0.9334, 0.6677], ["Al", 0.0949, 0.1592, 0.8405], ["Si", 0.4495, 0.7165, 0.0163], ["N", 0.691, 0.2721, 0.8239], ["Si", 0.5678, 0.5476, 0.4288], ["Si", 0.4001, 0.3601, 0.3507], ["Si", 0.3159, 0.7465, 0.8072], ["Si", 0.5624, 0.1218, 0.5553], ["Si", 0.9423, 0.9178, 0.5573], ["N", 0.8842, 0.0699, 0.5244], ["N", 0.3646, 0.8136, 0.934], ["N", 0.8216, 0.3039, 0.6171], ["N", 0.1936, 0.8661, 0.3802], ["Si", 0.7024, 0.9123, 0.9195], ["Si", 0.2857, 0.2925, 0.9851], ["N", 0.9335, 0.2799, 0.4214], ["N", 0.6829, 0.0572, 0.9036], ["N", 0.4445, 0.0701, 0.8511], ["N", 0.5801, 0.261, 0.537], ["Si", 0.052, 0.3502, 0.7707], ["N", 0.2031, 0.4261, 0.5234], ["N", 0.6576, 0.0154, 0.4607], ["N", 0.8344, 0.6425, 0.6354], ["Si", 0.3059, 0.473, 0.8064], ["Si", 0.1877, 0.3913, 0.2094], ["N", 0.3495, 0.2017, 0.0905], ["N", 0.3294, 0.2207, 0.6535], ["N", 0.1252, 0.5262, 0.2121], ["N", 0.9683, 0.83, 0.4499], ["Si", 0.1463, 0.9383, 0.7457], ["N", 0.9902, 0.7363, 0.2647], ["Si", 0.306, 0.0958, 0.5785], ["Si", 0.272, 0.3625, 0.6401], ["Si", 0.0244, 0.9811, 0.0161], ["N", 0.2548, 0.0295, 0.709], ["Si", 0.6862, 0.5976, 0.6329], ["Si", 0.9157, 0.1867, 0.6436], ["N", 0.5772, 0.8616, 0.8695], ["N", 0.9813, 0.2576, 0.1477], ["N", 0.0203, 0.2838, 0.9003], ["Al", 0.5147, 0.3917, 0.6086], ["N", 0.9663, 0.4704, 0.0202], ["N", 0.2674, 0.6114, 0.8286], ["N", 0.1307, 0.0517, 0.0957], ["N", 0.0469, 0.2257, 0.6895], ["N", 0.574, 0.6386, 0.5429], ["N", 0.5161, 0.641, 0.9042], ["N", 0.4385, 0.056, 0.5212], ["N", 0.9092, 0.0583, 0.0973], ["Si", 0.9218, 0.5383, 0.8921], ["N", 0.9897, 0.663, 0.8604], ["Si", 0.961, 0.5614, 0.6152], ["Si", 0.2577, 0.1037, 0.1384], ["Si", 0.1675, 0.0153, 0.3681], ["Si", 0.8709, 0.7858, 0.3433], ["N", 0.8395, 0.5298, 0.209], ["Si", 0.2573, 0.2118, 0.3687], ["N", 0.6716, 0.6902, 0.7506], ["N", 0.7868, 0.1456, 0.2943], ["N", 0.4973, 0.9899, 0.0421], ["N", 0.4282, 0.5859, 0.0895], ["Al", 0.9851, 0.5907, 0.2136], ["Si", 0.4511, 0.9319, 0.9165], ["N", 0.9543, 0.4789, 0.498], ["Al", 0.5076, 0.9538, 0.4152], ["N", 0.9533, 0.855, 0.0492], ["N", 0.9587, 0.4669, 0.7439], ["N", 0.7672, 0.3419, 0.0656], ["Al", 0.8295, 0.2175, 0.1478], ["N", 0.1763, 0.3436, 0.0704], ["N", 0.8071, 0.8821, 0.6175], ["N", 0.5802, 0.9787, 0.2639], ["Al", 0.8984, 0.7464, 0.9528], ["Si", 0.2407, 0.5779, 0.2852], ["N", 0.269, 0.0843, 0.2779], ["N", 0.3877, 0.4401, 0.6877], ["Si", 0.5492, 0.1018, 0.9555], ["N", 0.5137, 0.775, 0.1326], ["N", 0.8427, 0.4537, 0.8019], ["Si", 0.8281, 0.4785, 0.0767], ["N", 0.8002, 0.6035, 0.9779], ["N", 0.3469, 0.6801, 0.2853], ["Si", 0.9093, 0.1428, 0.3864], ["Si", 0.7121, 0.0155, 0.318], ["Si", 0.7967, 0.7666, 0.712], ["Si", 0.7173, 0.1322, 0.7839], ["Si", 0.476, 0.6512, 0.2138], ["N", 0.0905, 0.623, 0.6275], ["Si", 0.8456, 0.9226, 0.1311], ["N", 0.4345, 0.7611, 0.7091], ["Si", 0.3268, 0.1359, 0.7846], ["N", 0.1622, 0.6429, 0.3994], ["N", 0.3151, 0.4471, 0.2662], ["N", 0.6036, 0.4502, 0.949], ["N", 0.205, 0.1108, 0.4754], ["Si", 0.7484, 0.3697, 0.7274], ["N", 0.6506, 0.0765, 0.6661], ["Si", 0.847, 0.3815, 0.4863]]}, "run_times": ["r²SCAN and HSE06 on the channel's crystal in our DFT code (4 atoms): 11 s on 16 vCPUs (Intel Xeon).", "melt, quench and vibrations of the glass with PET-MAD, 6 runs (136 atoms): 3,605 to 3,691 s each on 4 vCPUs (AMD EPYC).", "r²SCAN relaxation of the glass in our DFT code, 5 runs (136 atoms): 85 to 642 s each on 16 vCPUs (AMD EPYC, Intel Xeon).", "levels of the glass in our DFT code, once with HSE06 and twice with dielectric-dependent PBE0, 5 runs (136 atoms): 170 to 253 s each on 16 vCPUs (AMD EPYC).", "r²SCAN relaxation of the glass in our DFT code, with no result: 170 s on 16 vCPUs (AMD EPYC).", "melt and quench of the insulator on the channel with PET-MAD, 10 runs (319 atoms): 1,586 to 2,080 s each on 16 vCPUs (AMD EPYC).", "r²SCAN relaxation of the stack in our DFT code, 10 runs (409 atoms): 298 to 858 s each on 16 vCPUs (Intel Xeon)."]}